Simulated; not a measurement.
{"formula": "K2ZrGe2O6", "space_group": "C2/m", "property": "effective masses", "method": {"name": "r²SCAN without spin–orbit coupling or phonons, as the bare bands' conductivity masses, averaged over each edge's carriers at 300 K", "program": "The DFT code and BoltzTraP2 26.3.1", "known_error": "In our tests against HSE06 with spin–orbit coupling, r²SCAN's mean masses were 8% off for the electrons of 12 semiconductors and 13% off for the holes of nine, which were mostly too light."}, "notes": ["A carrier's mass is the harmonic mean over directions.", "The distance to the next band is the least at one k-point, among the states within 0.1 eV of the edge.", "Coordinates of k are in the reciprocal axes of the conventional cell.", "The remaining notes are on the crystal's structure and ground state.", "The gap in r²SCAN is typically 20 to 30% too narrow, by our tests."], "structure": {"cell": {"a": 9.901, "b": 5.806, "c": 6.822, "beta": 121.72}, "sites": [["K", "4i", 0.209, 0, 0.6863], ["Zr", "2a", 0, 0, 0], ["Ge", "4i", 0.4519, 0, 0.2972], ["O", "4i", 0.2436, 0, 0.1324], ["O", "8j", 0.0283, 0.2521, 0.2401]], "relaxed_in": "r²SCAN", "starting_structure": "a calculated one from the Alexandria database"}, "values": {"electron_mass_mₑ": 0.65, "electron_masses_by_direction_mₑ": {"at 12° from [101]": 0.41, "along b": 0.8, "at 12° from [10−1]": 1.1}, "electron_density_of_states_mass_mₑ": 0.68, "effective_density_of_conduction_states_at_300_K_per_cm3": 1.4e+19, "conduction_bottom_at": "zone-boundary point k = (1, 0, −0.5)", "distance_to_the_next_conduction_band_eV": 0.43, "hole_mass_mₑ": 0.93, "hole_masses_by_direction_mₑ": {"at 2° from c": 0.53, "along b": 1.0, "at 2° from the normal to the bc plane": 2.9}, "hole_density_of_states_mass_mₑ": 1.1, "effective_density_of_valence_states_at_300_K_per_cm3": 3e+19, "valence_top_at": "zone-boundary point k = (0, 0, 0.5)", "distance_to_the_next_valence_band_eV": 0.93}, "ground_state": {"method": "r²SCAN", "program": "dft", "energy_above_hull_meV_per_atom": 15, "magnetic_order": "none"}, "run_times": {"this_property": ["r²SCAN single point with band energies (11 atoms, 60 k-points, bands at 88 k-points): 19 s on 4 vCPUs (Intel Xeon).", "r²SCAN single point with band energies, 4 runs (11 atoms, 60 k-points): from 7 s (bands at 320 k-points) to 15 s (bands at 263 k-points) on 16 vCPUs, summing to 44 s.", "BoltzTraP2, band interpolation and Boltzmann transport (11 atoms, 3 bands, 597 irreducible k-points): 7 s on 4 vCPUs (AMD EPYC).", "Together these used 13 vCPU-minutes."]}}